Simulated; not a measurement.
{"property": "adsorption energy", "adsorbate": "SiHCl3", "adsorbate_name": "trichlorosilane", "adsorbate_formula": "HCl3Si", "surface": "α-quartz SiO₂(0001) with 9.7 geminal silanols per nm²", "series": ["Adsorption of the chlorosilanes on α-quartz SiO₂(0001) with 9.7 geminal silanols per nm², changing the number of Cl", "Adsorption of SiHCl3 on hydroxylated SiO₂, changing its form and face"], "definition": "The energy of the slab with one adsorbate, less those of the relaxed clean slab and the free adsorbate, so that a negative one means binding. It has no zero-point, thermal or spin–orbit term.", "method": "Plane-wave PAW DFT, with a dipole correction and Gaussian smearing of 0.01 eV, extrapolated to none. r²SCAN+rVV10 relaxed the slabs at a cutoff of 570 eV with the Γ point. rev-vdW-DF2, RPBE-D3, HSE06-D3 and ωB97M-V are self-consistent single points on those structures, at 510 eV (570 for ωB97M-V). D3 is the dftd3 library's, with zero damping for RPBE and Becke–Johnson damping for HSE06. The free adsorbate is in a box, at Γ. The DFT code's cutoffs are the middle of a smooth edge, and its single points have its search for lower electronic states. The slab's runs have no spin, and that with the adsorbate was tested for a magnetic state.", "slab": "The slab was cut from the bulk crystal, with five planes of Si. Its lowest layers are held at the bulk's places, and their cut bonds are capped with OH. Its top was annealed with the learned potential PET-MAD-S 1.6, and r²SCAN+rVV10 then chose among several forms. Its cell has 35 Si, 84 O and 28 H, and one adsorbate on one side, which is 0.70 per nm².", "search": "The learned potential PET-MAD with D3 and another learned potential proposed poses from 208 starts and 48 further moves. DFT took a few steps in 10 trials, and went on to relax 4. The search was for the whole molecule, and didn't look for its reactions, whose products may lie much lower. Starts were put in contact, so a barrier may lie between the gas and a structure here.", "known_errors": "Against 14 measured energies of small molecules on hydroxylated silica, r²SCAN+rVV10 failed our check. It missed them by 0.51 eV on average (95% of their mean), mostly binding too strongly, and changes between like cases by 0.30 eV (326%). The other methods' errors in the energies were 83% in rev-vdW-DF2, 78% in RPBE-D3, 101% in HSE06-D3 and 93% in ωB97M-V. All but one of those cases set a powder against the best site of a small patch of glass, which has deep hollows and strained Si. They leave out additions across a Si–O bond, by a rule made after the first results. On quartz, the one crystal, r²SCAN+rVV10's error was 5%. None of those adsorbates had Cl or Si. In 76 adsorptions of molecules on silicon and, less often, its oxide and nitride, mostly weak ones, the mean differences from our values corrected to CCSD(T) were 8% (0.05 eV) for r²SCAN+rVV10, 10% for rev-vdW-DF2, 12% for ωB97M-V, 15% for RPBE-D3 and 17% for HSE06-D3. In 70 random cases, two searches that were at least as thorough as this one differed by over 0.05 eV in five (by up to 1.2 eV, or about 50%), and in a sixth only one of them found a minimum with the molecule whole. So a lower structure is missed in a few per cent or more. In 25 cases, 1.3 to 2 times the area moved the energy by 0.02 eV on average (1%), and 0.19 at most. In 27 cases on nine crystalline faces, a slab half as thick again moved it by 0.01 eV on average (1%) and 0.08 at most, but on rutile TiO₂(110) the thickness moved it by up to 0.3 eV (12%).", "adsorption_energy_eV": {"r²SCAN+rVV10": -0.37, "rev-vdW-DF2": -0.3, "RPBE-D3": -0.3, "HSE06-D3": -0.4, "ωB97M-V": -0.39}, "agreement": "The 5 functionals agree on the sign. They span 0.10 eV, or 27% of r²SCAN+rVV10's value.", "in_r²SCAN+rVV10": {"geometry": {"about": "A bond here is a distance within 0.4 Å of the sum of two covalent radii, or 0.3 Å with H.", "binding": "No atom of it is within bonding distance of the surface, and it has no ordinary hydrogen bond.", "pair_that_comes_nearest_to_a_bond_ang": {"adsorbate Cl to surface Si": 3.79}, "height_of_its_lowest_Cl_over_the_outermost_O_ang": 2.48, "its_most_changed_bonds_free_and_adsorbed_ang": {"Si–Cl": [[2.03, 2.035], [2.03, 2.033], [2.03, 2.032]], "Si–H": [[1.466, 1.466]]}, "largest_move_in_the_slab_but_for_H_ang": {"O": 0.05}, "shortest_distance_to_its_periodic_images_ang": 9.8}, "parts_of_the_energy_eV": {"straining_the_slab": 0.01, "straining_the_adsorbate": 0.0, "joining_the_two_in_those_shapes": -0.38}, "rVV10's_term_within_the_whole_eV": -0.26, "bader_charges_e": {"net_on_the_adsorbate's_atoms": 0.01}, "dipole_of_the_free_adsorbate_debye": 0.76, "shift_of_the_vacuum_level_on_adsorption_eV": -0.22, "vibrations": {"about": "Harmonic and unscaled. The slab is fixed. Modes against the surface are rough, and those under 100 cm⁻¹ aren't listed.", "free_per_cm": [2303, 805, 803, 595, 593, 489, 250, 173, 173], "adsorbed_per_cm": [2302, 806, 803, 589, 586, 482, 247, 173, 171], "change_of_zero_point_energy_on_adsorption_eV": 0.01}, "other_relaxed_structures": [{"binding": "No atom of it is within bonding distance of the surface. It accepts 1 hydrogen bond.", "energy_from_the_same_zero_eV": -0.17}], "structure": {"about": "In Å, from the slab's nearest atom, with z along the outward normal.", "cell_ang": [[12.878, 0.0, 0.0], [-6.439, 11.153, 0.0], [0.0, 0.0, 30.0]], "adsorbate": ["Si -1.77 -0.25 3.08", "H -1.67 -0.20 4.55", "Cl -0.56 -1.74 2.40", "Cl -1.17 1.54 2.33", "Cl -3.70 -0.63 2.57"], "nearest_atoms_of_the_slab": ["H 0.00 0.00 0.00", "H -2.45 -1.26 -0.17", "O -2.03 -0.39 -0.35", "O 0.95 0.21 -0.04", "O -3.69 1.78 -0.04", "H 1.27 1.94 -0.13", "O -2.78 -3.01 -0.03", "H -4.64 1.57 -0.03", "H -3.73 -3.21 -0.04", "Si -2.76 0.87 -1.04", "H -3.34 3.53 -0.13", "O -1.51 1.78 -1.51", "H 2.17 -2.84 -0.13"]}}, "orbital_levels_from_the_vacuum_eV": {"about": "A thin slab's edges differ from a thick crystal's, and may be those of either face. An empty level within 1.2 eV of the vacuum is left out.", "r²SCAN+rVV10": {"clean_slab_over_the_whole_zone": {"highest_filled": -8.37, "lowest_empty": -1.91}, "free_adsorbate": {"highest_filled": -8.33}, "with_the_adsorbate_on_the_mesh": {"highest_filled": -8.14, "lowest_empty": -1.69, "shares_of_those_on_the_adsorbate": [0.05, 0.02]}}, "HSE06": {"clean_slab_over_the_whole_zone": {"highest_filled": -9.29, "lowest_empty": -1.64}, "free_adsorbate": {"highest_filled": -9.01}, "with_the_adsorbate_on_the_mesh": {"highest_filled": -8.96, "lowest_empty": -1.43, "shares_of_those_on_the_adsorbate": [0.87, 0.04]}}}, "runs_below": "They are those on the slab with its adsorbate, and any that ran out of memory. The references' had like inputs, and are left out with their warnings. The first steps were stopped after six on purpose, which the DFT code can call a failure.", "run_times": ["relaxations with a learned potential, and not DFT (152 atoms): 21 s on one shared H100.", "search for poses with the learned potential PET-MAD-S 1.6.0 and D3 (152 atoms): 2,907 s on 16 vCPUs (AMD EPYC).", "r²SCAN+rVV10 first steps from several poses in the DFT code, 3 runs (152 atoms): 203 to 416 s each on 8 vCPUs (AMD EPYC).", "r²SCAN+rVV10 relaxation, 4 runs (152 atoms): 40 to 193 s each on 8 vCPUs (AMD EPYC).", "r²SCAN+rVV10 forces at displaced structures, for vibrations, in the DFT code (152 atoms): 1,055 s on 8 vCPUs (AMD EPYC).", "r²SCAN+rVV10 single point, 3 runs (152 atoms): 105 to 199 s each on 8 vCPUs (AMD EPYC).", "rev-vdW-DF2 and RPBE single points (152 atoms): 53 s on 8 vCPUs (AMD EPYC).", "HSE06 single point (152 atoms): 15 s on one H200.", "ωB97M-V single point (152 atoms): 23 s on one H200."]}